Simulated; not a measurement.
{"formula": "InGe2SbTe5", "space_group": "P3m1", "property": "electric field gradients and quadrupole couplings", "method": {"name": "r²SCAN+rVV10", "program": "dft", "known_error": "In our tests on 74 crystals, 83 quadrupole couplings of various elements lay typically 10% from the measured ones, and within 25% four times in five, though small ones can be far off."}, "notes": ["The gradients are for atoms at rest. Vzz is the tensor's principal value of largest size. A coupling is the size of eQVzz/h, for the isotope's tabulated quadrupole moment Q (Stone, IAEA, INDC(NDS)-0833, 2021). A site's number counts its element's sites in the structure's order.", "Spin–orbit coupling is left out, which can move the gradients at and beside In, Sb and Te. In our tests it moved some heavy elements' by next to nothing, and Bi's in Bi₂Se₃ by over half."], "values": {"sites": {"In": {"Vzz_1e21_V_per_m2": 2.43, "asymmetry": 0.0, "isotope": "115In", "quadrupole_coupling_size_MHz": 45.4, "highest_NQR_line_MHz": 7.57}, "Ge1": {"Vzz_1e21_V_per_m2": -0.86, "asymmetry": 0.0, "isotope": "73Ge", "quadrupole_coupling_size_MHz": 4.1, "highest_NQR_line_MHz": 0.683}, "Ge2": {"Vzz_1e21_V_per_m2": -1.66, "asymmetry": 0.0, "isotope": "73Ge", "quadrupole_coupling_size_MHz": 7.87, "highest_NQR_line_MHz": 1.31}, "Sb": {"Vzz_1e21_V_per_m2": 2.25, "asymmetry": 0.0, "Vzz_axis": "along c", "isotope": "121Sb", "quadrupole_coupling_size_MHz": 29.6, "highest_NQR_line_MHz": 8.87}, "Te1": {"Vzz_1e21_V_per_m2": -7.07, "asymmetry": 0.0}, "Te2": {"Vzz_1e21_V_per_m2": 0.61, "asymmetry": 0.0}, "Te3": {"Vzz_1e21_V_per_m2": 8.99, "asymmetry": 0.0}, "Te4": {"Vzz_1e21_V_per_m2": 1.02, "asymmetry": 0.0}, "Te5": {"Vzz_1e21_V_per_m2": -10.9, "asymmetry": 0.0}}}, "structure": {"cell": {"a": 4.204, "c": 17.484}, "sites": [["In", "1a", 0, 0, 0], ["Ge", "1b", "1/3", "2/3", 0.217], ["Ge", "1b", "1/3", "2/3", 0.5499], ["Sb", "1c", "2/3", "1/3", 0.774], ["Te", "1a", 0, 0, 0.2978], ["Te", "1a", 0, 0, 0.6736], ["Te", "1b", "1/3", "2/3", 0.8893], ["Te", "1c", "2/3", "1/3", 0.09], ["Te", "1c", "2/3", "1/3", 0.4694]], "relaxed_in": "r²SCAN+rVV10", "starting_structure": "a calculated one from the Materials Project"}, "ground_state": {"method": "r²SCAN+rVV10", "program": "dft", "energy_above_hull_meV_per_atom": 48, "magnetic_order": "none"}, "notes_on_the_results": {"notes": ["By Löwdin's projections, Sb's p orbital along the axis of Vzz holds 0.92 electrons, and the two across it 0.95 each on average. These counts move charge from anions to cations, so they compare only between sites with like neighbours, and to about 0.03 electron. In our tests an imbalance of under 0.2 electron followed the gradient poorly.", "At In, Ge1, Ge2, Te1, Te2, Te3, Te4 and Te5, a coarser mesh of k-points may change the gradient by up to a quarter, or by 0.04 × 10²¹ V/m² where it is small."]}, "run_times": {"this_property": ["r²SCAN+rVV10 single point with electric field gradients, 2 runs (9 atoms): 21 s (900 k-points) and 39 s (1,815 k-points) on 16 vCPUs (AMD EPYC).", "r²SCAN+rVV10 single point (9 atoms, 441 k-points): 20 s on 16 vCPUs (AMD EPYC).", "Together these used 21 vCPU-minutes."]}}